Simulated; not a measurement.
{"formula": "C6H4N4O3Zn", "space_group": "P2_1/c", "property": "point defect", "of": {"defect": "N vacancy", "site": ["N", "4e", 0.3609, 0.022, 0.8852]}, "method": {"name": "r²SCAN+rVV10 supercell at one k-point, searched from several starting structures in PBEsol, corrected for its size, and set against HSE06's band edges", "program": "VASP 6.6.1, with our DFT code for the band edges and the permittivity, our DFT code for the search for higher spins, and pydefect 0.10.1 for the correction", "known_error": "Seven anion vacancies' levels were 0.6 eV from measured ones on average; formation energies were 0.5 eV off for Schottky and Frenkel pairs, nearly all in halides, and a like calculation of neutral oxygen vacancies was 0.8 eV off."}, "notes": ["The remaining notes are on the crystal's structure and ground state.", "r²SCAN makes azides too stable beside N₂. So an azide can seem stable though the real one would release energy by giving off N₂.", "The gap in r²SCAN+rVV10 is typically 20 to 30% too narrow, by our tests."], "caution": "Some of these results are doubtful; see the notes after them.", "structure": {"cell": {"a": 8.023, "b": 6.039, "c": 15.501, "beta": 99.05}, "sites": [["Zn", "4e", 0.0827, 0.0982, 0.2287], ["C", "4e", 0.1175, 0.6396, 0.9123], ["C", "4e", 0.1983, 0.7058, 0.5627], ["C", "4e", 0.2103, 0.6235, 0.0042], ["C", "4e", 0.3161, 0.0552, 0.5295], ["C", "4e", 0.397, 0.6174, 0.1684], ["C", "4e", 0.41, 0.0563, 0.6126], ["O", "4e", 0.0068, 0.7109, 0.3964], ["O", "4e", 0.1616, 0.5051, 0.8585], ["O", "4e", 0.2884, 0.5469, 0.699], ["N", "4e", 0.1285, 0.0899, 0.7757], ["N", "4e", 0.2472, 0.0575, 0.8327], ["N", "4e", 0.291, 0.7124, 0.6431], ["N", "4e", 0.3609, 0.022, 0.8852], ["H", "4e", 0.1207, 0.56, 0.5482], ["H", "4e", 0.3265, 0.1884, 0.484], ["H", "4e", 0.4689, 0.63, 0.2333], ["H", "4e", 0.4964, 0.1898, 0.634]], "relaxed_in": "r²SCAN+rVV10", "starting_structure": "a measured one from the Crystallography Open Database"}, "values": {"host_band_gap_eV": 4.22, "stable_charges": null, "transition_levels": [{"charges": "+1/0", "above_valence_band_eV": null, "below_conduction_band_eV": null}, {"charges": "0/-1", "above_valence_band_eV": null, "below_conduction_band_eV": null}], "formation_energy_with_fermi_level_at_valence_band_top_eV": {"+1": -2.91, "0": 0.27, "-1": null}, "formation_energy_with_fermi_level_in_mid_gap_eV": -0.8, "growth_for_these_energies": {"chemical_potentials_from_elements_at_0_K_eV": {"N": -0.05}, "in_equilibrium_with": ["the phases into which the crystal would decompose, in its place", "elemental C", "solid C₃H₆N₆", "solid ZnCO₃ from the Materials Project", "solid ZnO from the Materials Project", "solid NH₄CH₂O₂N from the Materials Project"]}, "opposite_growth": {"chemical_potentials_from_elements_at_0_K_eV": {"N": 0.0}, "in_equilibrium_with": ["the phases into which the crystal would decompose, in its place", "elemental C", "solid C₃H₆N₆"], "adds_to_formation_energy_eV": 0.05}, "unpaired_electrons": {"+1": 0, "0": 1, "-1": null}, "capture_of_a_carrier": {"charge_before": 0, "captures": "hole", "zero_phonon_line_eV": 3.18, "relaxation_energy_eV": 1.36, "mean_phonon_energy_meV": 109, "huang_rhys_factor": null, "classical_barrier_to_nonradiative_capture_eV": 0.61, "emission_peak_if_radiative_eV": 1.82, "emission_width_at_300_K_eV": 0.92}}, "ground_state": {"method": "r²SCAN+rVV10", "program": "our DFT code", "energy_above_hull_meV_per_atom": 365, "magnetic_order": "none"}, "notes_on_the_results": {"notes": ["Charges from +3 to −1 were calculated, in a supercell of 144 atoms whose images lie 10.0 Å apart. There, at one mean-value k-point, away from Γ, VASP relaxed eleven defect structures with PBEsol, and then, with r²SCAN+rVV10, the best at each charge that the defect held. A relaxation stops, often at its first step in the second functional, once it is predicted to gain under 4 meV more in the first or 8 meV in the second, and that gain is counted. One that runs out of steps may have up to 50 meV left. The size correction (after Kumagai and Oba) uses a static permittivity of 3.8 to 5.2 by axis. Of the two sites on which it settled, it is on the one that is lowest at a charge of +3, by 1.38 eV in PBEsol. Its other charges were started only there, and on another site its levels may differ. Of the four sites that N has, only three were calculated.", "Aligned by the mean electrostatic potential, HSE06's valence-band top lies 0.56 eV below r²SCAN+rVV10's, and its conduction-band bottom 0.41 eV above r²SCAN+rVV10's, whose gap is 3.26 eV with the supercell's settings. Unless it is said below, a deep level stays put while those edges move, so its depth changes by that edge's shift.", "At a charge of +1, one N atom nearby moves 1.1 Å, to lie between two empty sites, and then has 1 N at 1.11 Å, while one other N atom moves 0.9 Å towards the site. At a charge of 0, with one unpaired electron and 52% of the atoms' spin on one N, its nearest N (at first 1.14 Å away) moves about 0.1 Å inwards. At a charge of −1, its nearest N (at first 1.14 Å away) moves about 0.15 Å inwards.", "By these energies the crystal can't form from H₂, N₂ and O₂ at 1000 K and 1 bar (−0.71 eV for H, −1.03 eV for N and −1.10 eV for O), so, of the growths that its competing phases allow, the one that needs the least of those gases is taken, whether or not it is the best. These energies put the crystal 365 meV per atom above its competing phases of other formulas, so it is taken as level with them, which narrows the chemical potentials' range or fixes them.", "Where a closed shell's last filled and first empty orbitals lay close in energy and were at least partly localised, our DFT code relaxed it in r²SCAN+rVV10 both without spin and as a triplet. For the charge of −1, where they lay 0.07 eV apart, the triplet puts an electron into the conduction band, and so isn't counted as a state of the defect; its total energy is 0.17 eV lower than the closed shell's. With the true, wider gap the defect might hold such a triplet, so the spin at −1 is unsure in r²SCAN+rVV10. No state with opposed spins and no net moment was sought.", "At a charge of 0 the defect can capture a hole from the valence-band top, which frees 3.18 eV. The atoms then move, by 8.4 amu^½ Å in mass-weighted distance, and give 1.36 eV to phonons, so the emission peaks at 1.82 eV. Of that relaxation, 0.16 eV is the correction for the cell's size, mostly for the ions' polarisation beyond it. The motion and its forces are only those within the cell. By the forces that set off that motion, the phonons' mean energy is 109 meV, and so the Huang–Rhys factor is 12. That makes the band 0.91 eV wide at half its height in the cold, and 0.92 eV at 300 K. The two states' parabolas cross 0.61 eV up, which is the classical barrier to capture without light. Any error in HSE06's gap passes into these energies. Stiff modes rule the phonons' mean energy, and far softer ones the atoms' motion, so that Huang–Rhys factor can't be trusted. The hole is taken from its band's edge, though by this method it first traps itself in this crystal, by 0.55 eV, which would lower the zero-phonon line by as much. In our tests in GaN, this method's emission peaks were 0.15 to 0.9 eV too low.", "It didn't settle on every site, so a lower one may have been missed.", "A separate search, for the crystal's doping limits, found this defect lower at a charge of −1, though perhaps on another site. So a stable charge or a level may be missing or wrong here.", "With the Fermi level less than 2.91 eV above the valence-band top its energy is below zero, so it would form until it had pushed the Fermi level back. No growth is in equilibrium with so unstable a crystal. Its own atoms' chemical potentials are on average 0.36 eV higher than those that are used, and one element's may be many times that, which would shift the formation energies, but not the levels.", "By this method, the last electron at a charge of −1 is bound hardly more deeply, if at all, than one that traps itself in the perfect crystal, which gains perhaps 0.36 eV with its self-interaction avoided. So it may belong or pass to the host, and that charge may not be stable. Only the nearest neighbours are listed, so longer bonds may be left out. HSE06 often makes so wide a gap too narrow, by a few tenths of an eV or, in the widest, by over 2 eV, so levels may lie further from one edge or both than is given, and one just inside the true gap may be missed. The edges' error also passes into the formation energies of charged states, and of those with a shallow or localised carrier.", "Separate calculations, on this crystal or similar ones, suggest that, at a charge of −1, the vacancy may have a lower structure than this search found, in which an atom of another element has left its own site for the empty one. So the values that this is estimated to change most aren't given, and others may be off by some tenths of an eV. The other values and notes are for the structures that were found, which may persist behind a barrier that wasn't calculated.", "At some charges this defect may have a lower structure than the one that is described here, on this site or another. So the values that this is likeliest to change aren't given, and the others are for the structures that were found."]}, "run_times": {"this_property": ["Our DFT code, r²SCAN single point, 2 runs (72 atoms): 9 s (12 k-points) and 19 s (48 k-points) on 16 vCPUs (AMD EPYC).", "Our DFT code, r²SCAN single point with band energies, 4 runs (72 atoms): from 14 s (32 k-points, bands at 4 k-points) to 33 s (12 k-points, bands at 61 k-points) on 16 vCPUs (AMD EPYC), summing to 99 s.", "Our DFT code, HSE06 single point with band energies (72 atoms, 9 k-points, bands at 5 k-points): 7.0 min on 16 vCPUs (AMD EPYC).", "Our DFT code, r²SCAN DFPT Γ-point phonons, permittivity and Born charges with their ground state (72 atoms, 12 k-points, further k-points of its own for the field's response): 4.0 min on 16 vCPUs (AMD EPYC).", "pydefect, finite-size charge corrections, 12 runs: 2 to 4 s each on 4 vCPUs (AMD EPYC), summing to 33 s.", "Our DFT code, r²SCAN+rVV10 relaxation of a supercell's atoms, to compare its spins, 2 runs (143 atoms, 1 k-point): 4.8 min (4 steps) and 16 min (spin-polarised, 7 steps) on 4 vCPUs (Intel Xeon).", "Its runs, timed or not, include those on the perfect crystal, and any on an element, but not those behind its hull of competing phases."]}}